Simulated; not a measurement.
{"formula": "Zr5Rh2In4", "space_group": "Pbam", "property": "a calculation that gave no result", "of": {"calculation": "the Boltzmann equation for a metal", "settings": {"spin-orbit": false, "functional": "r2SCAN"}}, "method": {"name": "An attempt at harmonic phonons and their coupling to the electrons by linear response in r²SCAN, without spin–orbit coupling, and then at the Boltzmann equation", "program": "dft"}, "structure": {"cell": {"a": 7.601, "b": 17.472, "c": 3.406}, "sites": [["Zr", "2a", 0, 0, 0], ["Zr", "4g", 0.1387, 0.4193, 0], ["Zr", "4g", 0.2385, 0.7219, 0], ["Rh", "4h", 0.0533, 0.3069, 0.5], ["In", "4h", 0.0596, 0.8501, 0.5], ["In", "4h", 0.1984, 0.5675, 0.5]], "relaxed_in": "r²SCAN", "starting_structure": "a measured one from the Crystallography Open Database"}, "ground_state": {"method": "r²SCAN", "program": "dft", "energy_above_hull_meV_per_atom": 0, "magnetic_order": "none"}, "notes_on_the_results": {"notes": ["It was stopped before it finished."]}, "run_times": {"this_calculation": ["r²SCAN single point (22 atoms, 20 k-points): 24 s on 4 vCPUs (Intel Xeon).", "r²SCAN single point (22 atoms, 200 k-points): 25 s on 16 vCPUs (Intel Xeon).", "r²SCAN relaxation (22 atoms, 96 k-points, 3 steps): 22 s on 16 vCPUs (Intel Xeon).", "r²SCAN DFPT electron–phonon coupling with its ground state, Boltzmann resistivity and Eliashberg equations, unfinished (22 atoms, 162 k-points, 6-point q-mesh): 20 h on 60 vCPUs (Intel Xeon).", "Together these used 1200 vCPU-hours."]}}